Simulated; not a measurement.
{"formula": "Sr2Mg5Zn12", "space_group": "R-3m", "property": "optical response and colour of a metal", "method": {"name": "r²SCAN", "program": "dft", "known_error": "In our tests on 21 metals, its reflectance near 633 nm missed the measured one by 4 percentage points in the median, but by 19 to 28 in copper, TiN and AuAl₂, and in an earlier test by 38 in VN."}, "notes": ["The spectrum is that of independent particles, without local fields or spin–orbit coupling. The free electrons' damping isn't calculated, but taken as 0.1 eV. The transitions between bands are smeared by 0.1 eV, and their lifetimes, which would smooth peaks and dips, are left out.", "A reflectance is a flat surface's at normal incidence, and the colour is that of its mirror reflection in daylight. They and ε are means over polarisations. The film is free-standing and has that mean ε, and the sunlight is AM1.5G. The sphere is far smaller than the wavelength, and a value for a range is a mean over photon energy.", "The lowest plasmon is taken as the first energy at which ε₁ rises through zero with an ε₂ under 2, or under 5 if that zero is sharp. The strongest peak of energy loss can lie far higher. Over 8 eV ε₁ often grazes zero, so the plasmon can be many eV wide, and another zero could have counted. Its energy hasn't been tested against measurement."], "structure": {"cell": {"a": 9.384, "c": 13.978}, "sites": [["Sr", "6c", 0, 0, 0.3445], ["Mg", "6c", 0, 0, 0.0994], ["Mg", "9d", 0.5, 0, 0.5], ["Zn", "18f", 0.2864, 0, 0], ["Zn", "18h", 0.1601, 0.8399, 0.4888]], "relaxed_in": "r²SCAN", "starting_structure": "a calculated one from the Alexandria database"}, "values": {"unscreened_plasma_energy_of_free_electrons_eV": 4.02, "least_unscreened_plasma_energy_over_polarisations_eV": 3.63, "polarisation_of_plasmon_and_onset": "across c", "lowest_plasmon_eV": 11.41, "interband_onset_eV": null, "reflectance_percent": {"450 nm": 70, "550 nm": 72, "633 nm": 75, "650 nm": 76}, "permittivity_at_633_nm": {"ε1": -20, "ε2": 20}, "interband_ε2": {"0.5 eV": 158, "0.75 eV": 84, "1 eV": 57, "1.25 eV": 47, "1.5 eV": 39, "2 eV": 19, "3 eV": 11, "5 eV": 2.8}, "plasmonic_quality_−ε1/ε2_at_633_nm": 1.0, "colour_CIELAB": {"L*": 88, "a*": 1, "b*": 2, "C*": 2}, "sunlight_absorbed_by_an_opaque_piece_percent": 24, "daylight_through_a_10_nm_film_percent": 20, "width_of_hyperbolic_range_eV": 0.0, "absorption_of_a_small_sphere_in_water_um2_per_um3": {"400 to 700 nm": 12, "700 to 1350 nm": 2.6}, "mean_interband_ε2_from_800_to_2500_nm": 69}, "ground_state": {"method": "r²SCAN", "program": "dft", "energy_above_hull_meV_per_atom": 57, "magnetic_order": "none"}, "notes_on_the_results": {"notes": ["The free electrons' plasma energy is 4.02 eV (4.2 across c and 3.6 along c). The plasmon is given for light polarised across c, where the crystal conducts best. With the transitions between bands, the lowest plasmon lies at 11.41 eV, where that polarisation's ε₁ rises through zero and ε₂, with the free electrons' part, is 0.50.", "For light polarised across c, the ε₂ of the transitions between bands is already over 1 at 0.3 eV, the lowest energy that is looked at, so no onset is given. A clear window, in which it stays under 1 just above the plasmon, is looked for only where the plasmon lies under 5 eV.", "At 633 nm, depending on the polarisation, it reflects 73% across c and 79% along c, a contrast of 6 points.", "The absorption of a small sphere of it in water has no strong, clear peak between 0.5 and 5 eV, but rises to 163 μm² per μm³ by 5 eV. The sphere's plasmon needs ε₁ near −3.5 and a small ε₂."]}, "run_times": {"this_property": ["r²SCAN single point with independent-particle optics (19 atoms, 175 k-points, 221 bands, k·p interpolation between the k-points): 5.0 min on 4 vCPUs (Intel Xeon)."]}}